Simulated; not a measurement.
{"material": "amorphous Sn₇₃Ge₂₁Zr₆ oxide", "family": "amorphous oxide semiconductors", "design": {"base": "Sn", "second": "Zr", "second_percent": 6, "third": "Ge", "third_percent": 21, "fourth": null, "fourth_percent": 0}, "nominal_atomic_percent": {"Ge": 7.0, "O": 66.67, "Sn": 24.33, "Zr": 2.0}, "method": "One cell of this glass, which learned potentials quenched from the melt and DFT then relaxed. One cell's values scatter about the glass's. Springs kept the hot anions from pairing. So fast a quench leaves more disorder than a real glass has, and the composition may really crystallise or unmix. VASP then calculated the cells in r²SCAN+rVV10 at one k-point, without spin. A cell counts as relaxed if no force is over 0.15 eV/Å. A learned potential proposes how the ions follow a strain or a field, and directions in which it slides are pinned. That can leave one cell's modulus a fifth too high. The moduli are Voigt's averages, an upper bound. Neighbours are counted within 1.32 times the cation's usual distance to its three nearest anions, and their means are over the cations. The mean bond length averages each kind of bond's median. The formation energy is from the elements' crystals and molecules, whose runs had their own cutoff and k-meshes, with no correction. The electrons' responses are plain r²SCAN's. ε∞ is from our DFT code, by perturbation theory on a 3×3×3 mesh, with the cells as VASP had relaxed them. The ions' part of κ is VASP's, with Born charges from a finite field at one k-point. The spectrum is VASP's, of independent electrons on a 3×3×3 mesh, with the empty bands raised by HSE06's shift. Tauc's line is fitted where α is 30,000 to 200,000 per cm, and no gap is given where it ends well below the cells' lowest transitions. The index is at 633 nm, from our DFT code's ε∞, with that spectrum's dispersion.", "check_against_measurements": {"summary": "Against measurements on dense films and bulk glasses of oxides and oxynitrides, this method's mean error, and its root-mean-square error in a change, were: density 1% low and 5% (45 cases); Young's modulus 18% low and 21% (29 cases); index 1% high and 3% (34 cases); dielectric constant κ 3% low and 37% (76 cases); Tauc gap 13% low and 23% (31 cases, and 1 with no value). Over amorphous materials of all sorts, they were 1% high and 2% for 50 bond lengths, and 1% high and 13% for 53 coordination numbers. No formation energy or thermal conductivity was compared. Those cases had ε∞ from VASP's finite field at one k-point, so the index and κ with our DFT code's ε∞ haven't been compared with measurements.", "properties": {"density": {"bar": "met", "least_change_taken_as_resolved": "12%"}, "Young's modulus": {"bar": "missed, with an error in a change of 21% (23% among films), against a bar of 11% and 64% for predicting no change", "least_change_taken_as_resolved": "26%"}, "refractive index": {"bar": "missed, with an error in a change of 4.1% among films, against a bar of 3.5% and 19% for predicting no change", "least_change_taken_as_resolved": "7%"}, "dielectric constant κ": {"bar": "missed, with an error in a change of 37% (45% among films), against a bar of 15% and 90% for predicting no change", "least_change_taken_as_resolved": "57%"}, "mean bond length": {"bar": "missed, with an error in a change of 2.7% among films, against a bar of 2% and 22% for predicting no change", "least_change_taken_as_resolved": "4%"}, "mean coordination number": {"bar": "missed, with an error in a change of 13% (15% among films), against a bar of 10% and 69% for predicting no change", "least_change_taken_as_resolved": "17%"}}}, "atoms_in_the_cell": {"Ge": 7, "O": 68, "Sn": 25, "Zr": 2}, "density_g_per_cm3": 6.174, "youngs_modulus_gpa": 122.465, "mean_coordination": 5.706, "mean_bond_length_angstrom": 2.032, "formation_energy_ev_per_atom": -1.842, "static_dielectric_constant": 14.209, "refractive_index": 2.083, "bulk_modulus_gpa": 118.793, "shear_modulus_gpa": 46.102, "electronic_dielectric_constant": 4.158, "hse06_gap_between_levels_at_gamma_ev": 2.574, "failures": [], "structure_from_the_learned_potential": {"cubic_cell_side_angstrom": 10.882, "positions_angstrom": {"Ge": [[6.564, 9.298, 10.264], [2.004, 7.191, 8.31], [8.433, 5.406, 1.522], [7.245, 10.25, 4.838], [8.102, 9.412, 7.752], [6.365, 7.353, 3.212], [4.366, 5.238, 1.413]], "O": [[1.515, 3.839, 0.947], [3.407, 6.622, 0.922], [10.223, 9.611, 10.84], [6.508, 0.415, 3.588], [7.499, 10.798, 9.284], [2.994, 5.007, 2.651], [2.541, 1.57, 10.788], [9.092, 5.831, 8.163], [9.27, 6.098, 4.988], [5.044, 2.1, 9.366], [7.378, 8.36, 8.93], [7.432, 3.975, 1.273], [3.483, 5.86, 7.822], [8.053, 6.813, 2.6], [0.654, 7.248, 3.138], [9.857, 4.781, 2.407], [3.893, 0.411, 2.097], [1.586, 2.829, 8.74], [6.903, 1.575, 0.576], [0.856, 0.713, 6.873], [6.341, 6.665, 4.93], [0.429, 7.99, 9.014], [0.901, 4.674, 4.119], [3.111, 6.364, 4.956], [5.143, 8.578, 2.561], [8.319, 8.256, 6.433], [2.753, 2.504, 3.749], [4.961, 8.061, 7.306], [7.246, 3.191, 9.028], [7.634, 8.74, 3.905], [5.675, 5.861, 2.437], [3.199, 8.953, 4.692], [0.744, 1.509, 1.661], [5.577, 9.606, 5.187], [2.342, 3.304, 6.134], [1.306, 5.648, 9.192], [4.405, 3.411, 1.139], [3.272, 7.787, 9.523], [1.161, 6.31, 6.788], [5.714, 7.748, 10.667], [10.772, 8.619, 5.34], [0.379, 6.663, 0.664], [5.691, 2.988, 3.359], [10.641, 2.092, 4.705], [5.222, 5.152, 10.495], [8.986, 1.151, 1.985], [4.799, 0.025, 7.938], [10.098, 3.985, 9.813], [9.001, 0.014, 4.719], [7.357, 10.637, 6.68], [4.9, 10.086, 10.53], [7.546, 9.656, 0.769], [2.12, 9.273, 1.098], [8.228, 3.159, 4.037], [10.039, 9.436, 2.651], [7.855, 4.347, 6.311], [1.285, 0.009, 4.025], [4.757, 4.493, 5.482], [9.741, 10.134, 7.779], [8.65, 1.895, 7.415], [8.652, 6.207, 0.001], [3.667, 0.49, 5.455], [6.19, 5.906, 7.636], [10.261, 1.083, 9.913], [2.232, 10.373, 8.979], [2.274, 8.546, 7.05], [10.473, 3.884, 6.717], [6.015, 2.067, 6.261]], "Sn": [[1.427, 4.386, 7.565], [3.966, 9.658, 6.593], [1.627, 7.744, 5.222], [8.674, 0.293, 0.146], [10.311, 6.177, 9.774], [3.742, 0.595, 9.574], [7.224, 2.079, 2.514], [4.418, 10.345, 3.699], [0.977, 5.363, 2.166], [10.544, 0.585, 3.123], [0.669, 2.589, 10.483], [1.901, 1.418, 5.308], [9.506, 7.91, 4.02], [7.903, 6.361, 6.574], [9.918, 4.127, 4.689], [0.371, 8.534, 1.38], [2.781, 2.085, 1.809], [4.722, 6.395, 6.186], [9.876, 0.816, 6.333], [6.053, 3.298, 10.67], [2.956, 4.359, 4.526], [0.343, 10.076, 9.139], [6.454, 3.525, 5.079], [4.97, 6.666, 9.119], [8.946, 3.766, 8.117]], "Zr": [[6.514, 1.413, 7.957], [3.877, 8.502, 0.724]]}}, "structure_relaxed_by_dft": {"cubic_cell_side_angstrom": 10.848, "positions_angstrom": {"Ge": [[6.549, 9.254, 10.253], [1.989, 7.182, 8.289], [8.418, 5.389, 1.508], [7.214, 10.218, 4.819], [8.068, 9.379, 7.739], [6.358, 7.336, 3.198], [4.355, 5.222, 1.407]], "O": [[1.524, 3.834, 0.944], [3.362, 6.604, 0.943], [10.193, 9.596, 10.793], [6.473, 0.421, 3.57], [7.475, 10.749, 9.246], [3.002, 4.972, 2.651], [2.525, 1.547, 10.75], [9.063, 5.821, 8.132], [9.248, 6.077, 4.977], [5.021, 2.111, 9.313], [7.359, 8.307, 8.916], [7.422, 3.951, 1.253], [3.463, 5.821, 7.801], [8.049, 6.783, 2.6], [0.668, 7.23, 3.131], [9.848, 4.757, 2.387], [3.869, 0.396, 2.081], [1.575, 2.821, 8.714], [6.866, 1.556, 0.558], [0.844, 0.7, 6.877], [6.324, 6.633, 4.917], [0.42, 7.983, 8.983], [0.908, 4.668, 4.117], [3.103, 6.343, 4.939], [5.123, 8.554, 2.551], [8.276, 8.231, 6.406], [2.735, 2.482, 3.741], [4.951, 8.032, 7.291], [7.224, 3.182, 8.994], [7.602, 8.713, 3.879], [5.674, 5.846, 2.417], [3.184, 8.922, 4.659], [0.735, 1.506, 1.662], [5.555, 9.564, 5.181], [2.346, 3.281, 6.132], [1.297, 5.636, 9.176], [4.389, 3.385, 1.124], [3.259, 7.767, 9.5], [1.146, 6.298, 6.761], [5.683, 7.712, 10.656], [10.729, 8.608, 5.333], [0.361, 6.644, 0.664], [5.655, 2.991, 3.337], [10.616, 2.086, 4.696], [5.198, 5.14, 10.464], [8.954, 1.158, 1.973], [4.805, 0.019, 7.916], [10.058, 3.984, 9.808], [8.974, 0.012, 4.685], [7.349, 10.61, 6.65], [4.896, 10.065, 10.519], [7.545, 9.611, 0.786], [2.094, 9.279, 1.073], [8.209, 3.142, 4.02], [9.999, 9.405, 2.634], [7.834, 4.324, 6.293], [1.271, 10.837, 4.029], [4.743, 4.465, 5.479], [9.711, 10.091, 7.749], [8.63, 1.885, 7.406], [8.611, 6.22, 10.843], [3.653, 0.494, 5.451], [6.17, 5.869, 7.62], [10.222, 1.1, 9.869], [2.246, 10.343, 8.923], [2.266, 8.525, 7.021], [10.452, 3.868, 6.704], [6.003, 2.019, 6.203]], "Sn": [[1.443, 4.385, 7.547], [3.953, 9.629, 6.579], [1.617, 7.724, 5.194], [8.647, 0.293, 0.142], [10.271, 6.178, 9.736], [3.745, 0.591, 9.548], [7.192, 2.079, 2.494], [4.402, 10.319, 3.694], [0.994, 5.355, 2.159], [10.504, 0.583, 3.115], [0.665, 2.59, 10.456], [1.885, 1.408, 5.304], [9.473, 7.89, 4.01], [7.871, 6.338, 6.549], [9.894, 4.117, 4.675], [0.361, 8.515, 1.361], [2.776, 2.081, 1.799], [4.706, 6.369, 6.168], [9.833, 0.8, 6.308], [6.028, 3.29, 10.627], [2.951, 4.332, 4.521], [0.352, 10.074, 9.091], [6.435, 3.505, 5.058], [4.951, 6.647, 9.092], [8.929, 3.758, 8.098]], "Zr": [[6.501, 1.409, 7.923], [3.857, 8.485, 0.743]]}}, "run_times": ["r²SCAN response to a field in our DFT code, 4 runs (99 to 102 atoms): 28 to 32 s each on one H100."]}